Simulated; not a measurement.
{"formula": "ZrMn12", "space_group": "C2", "property": "magnetic ground state among collinear orders", "method": {"name": "r²SCAN", "program": "dft", "known_error": "On metals of V to Ni other than oxides and halides in our tests, it told rightly whether a magnet has a net moment or is an antiferromagnet in 82 of 96, made strong magnets' net moments 14% too large on average, and gave moments to 13 of 22 that have no magnetic order. Its competing phases and elements may have used any of our builds. Put on one zero, their energies agreed within 0.13 meV per atom in nine of ten, but about one magnetic run in fifty ended in another state."}, "notes": ["The moments are spins alone, and a site's is that within a sphere whose radius is about 0.4 of its atom's shortest bond.", "A label such as Mn6 counts that element's sites, in the structure's order.", "Plain r²SCAN's moments in the antiferromagnetic metals that we tested were about right where the measured ones are large, but 1 to 2 μB too high where those are about 2 μB or less. Plain r²SCAN also gives moments, small or large, to many metals that have no magnetic order.", "r²SCAN's large moments on Mn made several metals' volumes over 5% too large in our tests."], "caution": "Some of these results are doubtful; see the notes after them.", "values": {"magnetic_order": "antiferromagnetic", "kind_of_order_is_decided_in_this_method": true, "net_moment_μB_per_formula_unit": 0.0, "site_moments_μB": {"Mn6": [3.28, -3.28], "Mn5": [3.18, -3.18], "Mn3": [3.69, -3.69], "Mn2": [3.71, -3.71], "Mn4": [3.42, -3.42], "Mn1": [3.48, -3.48]}, "list_of_orders": [{"order": "spins opposed in none of the Mn–Mn pairs at 2.49 Å, all at 2.52 Å and 2/5 at 2.67 Å", "energy_meV_per_magnetic_atom": -331}, {"order": "spins opposed in none of the Mn–Mn pairs at 2.49 Å, 7/9 at 2.52 Å and 7/10 at 2.67 Å", "energy_meV_per_magnetic_atom": -304}, {"order": "the ground state's order (spins opposed in all of the Mn–Mn pairs at 2.49 Å, 5/9 at 2.52 Å and half at 2.67 Å)", "energy_meV_per_magnetic_atom": -298}, {"order": "spins opposed in none of the Mn–Mn pairs at 2.49 Å, 8/9 at 2.52 Å and 4/5 at 2.67 Å", "energy_meV_per_magnetic_atom": -292}, {"order": "parallel spins on Mn with Zr opposed", "energy_meV_per_magnetic_atom": 0}]}, "structure": {"cell": {"a": 12.445, "b": 4.936, "c": 8.86, "beta": 134.36}, "sites": [["Zr", "2a", 0, 0, 0], ["Mn", "4c", 0.0009, 0.5045, 0.2075], ["Mn", "4c", 0.0026, 0.0069, 0.3569], ["Mn", "4c", 0.1437, 0.5343, 0.6441], ["Mn", "4c", 0.2166, 0.5416, 0.2182], ["Mn", "4c", 0.2443, 0.8222, 0.9982], ["Mn", "4c", 0.2464, 0.7781, 0.4968]], "relaxed_in": "r²SCAN", "starting_structure": "a calculated one, made by putting other elements into a structure from the Materials Project or the Crystallography Open Database and relaxing it with the learned potential PET-OMat"}, "ground_state": {"method": "r²SCAN", "program": "dft", "energy_above_hull_meV_per_atom": 52}, "notes_on_the_results": {"notes": ["By their coarse meshes of k-points, the list's energies can be several meV off.", "The crystal's relaxation began in space group I4/mmm with 13 atoms in the primitive cell, and didn't keep that symmetry.", "Spins are opposed in all of the Mn6–Mn6 pairs at 2.47 Å and in all of the Mn5–Mn5 pairs at 2.47 Å.", "This is the lowest state found from 72 collinear starts. The list's distances and energies, per Mn, are from rougher runs with fewer k-points, on one structure from earlier in the search, far from the final one. With the two compared states relaxed and with the full k-points, this state lies 262 meV per Mn below the state whose large Mn spins are parallel. The order that is lowest in the list ends 4.3 meV per Mn above this one. The list leaves out further states, from −272 up.", "By our own fit to the orders' energies, the couplings compete. So a non-collinear order, which this search leaves out, may be lower."]}}